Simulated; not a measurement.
{"formula": "K2Li14Pb3O14", "space_group": "Immm", "property": "elastic stiffness", "method": {"name": "r²SCAN, from the stresses under strains of about 1% with the atoms relaxed, at 0 K", "program": "dft", "known_error": "In our tests of r²SCAN on semiconductors and insulators without moments, the bulk modulus was typically 6% from the measured one (167 crystals), and the shear modulus 4%, mostly too high (57)."}, "notes": ["The constants are the independent ones, in Voigt's notation, with x along a and y in the plane of a and b.", "The first three moduli are a polycrystal's, as Hill's means of Reuss's and Voigt's bounds, and they give the sound speeds and the Debye temperature. The hydrostatic bulk modulus is a single crystal's, in the limit of zero pressure. The minimum conductivity is Cahill's estimate of what vibrations alone would carry in the same solid fully disordered, at high temperature, and isn't the crystal's.", "An elastically stable crystal can still have unstable vibrations.", "The values leave out spin–orbit coupling.", "The remaining notes are on the crystal's structure and ground state.", "The gap in r²SCAN is typically 20 to 30% too narrow, by our tests."], "values": {"bulk_modulus_GPa": 78.7, "shear_modulus_GPa": 41.9, "young_modulus_GPa": 107, "poisson_ratio": 0.27, "elastically_stable": true, "elastic_constants_GPa": {"C11": 167, "C12": 48.1, "C13": 61.5, "C22": 122, "C23": 41.1, "C33": 130, "C44": 39.5, "C55": 54.3, "C66": 30.8}, "density_g_per_cm3": 4.61, "hydrostatic_bulk_modulus_GPa": 77.4, "bulk_modulus_bounds_GPa": [77.4, 80.0], "shear_modulus_bounds_GPa": [40.9, 42.8], "universal_anisotropy_index": 0.26, "bulk_over_shear_modulus": 1.88, "young_moduli_along_x_y_z_GPa": [130, 103, 102], "linear_compressibilities_along_x_y_z_per_TPa": [2.67, 5.56, 4.69], "longitudinal_sound_speed_km_per_s": 5.4, "transverse_sound_speed_km_per_s": 3.01, "mean_sound_speed_km_per_s": 3.36, "debye_temperature_K": 447, "minimum_lattice_thermal_conductivity_W_per_m_K": 1.3}, "structure": {"cell": {"a": 7.247, "b": 7.946, "c": 12.783}, "sites": [["K", "4e", 0.2548, 0, 0], ["Li", "4g", 0, 0.3422, 0], ["Li", "8l", 0, 0.3553, 0.2699], ["Li", "16o", 0.2271, 0.3432, 0.1341], ["Pb", "2c", 0.5, 0.5, 0], ["Pb", "4i", 0, 0, 0.2277], ["O", "4f", 0.2044, 0.5, 0], ["O", "8l", 0, 0.1873, 0.3728], ["O", "8l", 0, 0.2162, 0.127], ["O", "8m", 0.292, 0, 0.2494]], "relaxed_in": "r²SCAN", "starting_structure": "a calculated one from the Materials Project"}, "ground_state": {"method": "r²SCAN", "program": "dft", "energy_above_hull_meV_per_atom": 0, "magnetic_order": "none"}, "run_times": {"this_property": ["r²SCAN relaxation in a fixed cell for the elastic constants, 7 runs (33 atoms, 72 k-points): from 15 s (3 steps) to 26 s (6 steps) on 16 vCPUs (AMD EPYC), summing to 2.5 min."]}}